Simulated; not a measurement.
{"formula": "Ta2VRu", "space_group": "Fm-3m", "property": "magnetic moments under pressure", "method": {"name": "r²SCAN, from cells of slightly less and more volume with the shape and atoms relaxed, at 0 K", "program": "dft", "known_error": "In our tests of r²SCAN on three strongly magnetic metals, the net moment's fall with pressure was within 12% of the measured one in two of them, but three times too small in YFe₂, and in 29 crystals whose d ln m/d ln V was 1 or more, another meta-GGA found no magnetic order in half, and typically differed by a factor of two in the rest."}, "notes": ["The values leave out spin–orbit coupling.", "The remaining notes are on the crystal's structure and ground state.", "r²SCAN can give a metal moments that are too large, or that the real one lacks, and can choose the wrong order."], "values": {"log_moment_slope_with_log_volume": 2.85, "hydrostatic_bulk_modulus_GPa": 232}, "structure": {"cell": {"a": 6.297}, "sites": [["Ta", "8c", 0.25, 0.25, 0.25], ["V", "4a", 0, 0, 0], ["Ru", "4b", 0.5, 0.5, 0.5]], "relaxed_in": "r²SCAN", "starting_structure": "a calculated one from the Materials Project"}, "ground_state": {"method": "r²SCAN", "program": "dft", "energy_above_hull_meV_per_atom": 33, "magnetic_order": "ferromagnetic"}, "notes_on_the_results": {"notes": ["With 2% less and more volume (steps of 0.02 in ln V), and the shape and atoms relaxed, in the same magnetic order, the pressure changes by +4.83 and −4.46 GPa, which is a bulk modulus of 232 GPa.", "The integral of the spin density's size, which is 0.38 μB per atom, changes by −5.69% when squeezed and by +5.71% when stretched, so d ln m/d ln V is 2.85. The net moment changes by −0.021 and +0.014 μB per formula unit.", "The remaining notes are on the crystal's structure and ground state.", "The crystal lies 33 meV per atom above another structure of this formula, one from OQMD in space group P4/mmm."]}, "run_times": {"this_property": ["r²SCAN relaxation in a fixed cell, 3 runs (4 atoms, 15×15×15 k-mesh, spin-polarised, 1 step): 7 to 8 s each on 16 vCPUs (AMD EPYC), summing to 23 s."]}}